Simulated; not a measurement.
{"formula": "Sr2FeZrO6", "space_group": "P4/mmm", "property": "plasma frequency and Fermi velocity", "method": {"name": "r²SCAN+U (U = 2.5 eV on Fe)", "program": "The DFT code and BoltzTraP2 26.3.1", "known_error": "In our tests on 28 metals, its plasma frequencies missed the measured ones by 13% in the median and were mostly too high, most of all in the magnets Fe and FeSn, at 1.7 and 2.6 times the measured."}, "notes": ["BoltzTraP2 interpolated the bands from 160 irreducible k-points. The sums over the Fermi surface are at 300 K, without spin–orbit coupling. The plasma frequency is Drude's, unscreened. All electrons are taken to have one mean free path λ, which isn't calculated. Correlations that make electrons heavier are left out.", "These figures depend on the U, and this method can leave a real Mott insulator metallic.", "These are the figures of the magnetic order that is given, and can change much with that order.", "The remaining notes are on the crystal's structure and ground state.", "r²SCAN+U can choose the wrong magnetic order, or give one to a crystal that really has none."], "caution": "The crystal's structure or ground state is in some doubt; see the notes after the results.", "values": {"plasma_frequency_eV": 2.1, "rms_fermi_velocity_1e5_m_per_s": 5.88, "resistivity_times_mean_free_path_1e-16_ohm_m2": 66.2, "lowest_plasma_frequency_eV": 1.46, "highest_plasma_frequency_eV": 2.35, "resistivity_times_mean_free_path_along_best_axis_1e-16_ohm_m2": 53.1, "resistivity_times_mean_free_path_along_worst_axis_1e-16_ohm_m2": 131, "spin_polarisation_of_current_percent": 100}, "structure": {"cell": {"a": 4.054, "c": 7.864}, "sites": [["Sr", "2g", 0, 0, 0.2309], ["Fe", "1c", 0.5, 0.5, 0], ["Zr", "1d", 0.5, 0.5, 0.5], ["O", "2e", 0, 0.5, 0.5], ["O", "2f", 0, 0.5, 0], ["O", "2h", 0.5, 0.5, 0.2343]], "relaxed_in": "r²SCAN+U (U = 2.5 eV on Fe)", "starting_structure": "a calculated one from the Alexandria database"}, "ground_state": {"method": "r²SCAN+U", "program": "dft", "energy_above_hull_meV_per_atom": 52, "magnetic_order": "ferromagnetic"}, "notes_on_the_results": {"notes": ["The plasma frequency is 2.35 eV in the ab plane and 1.46 along c, with a root mean square of 2.10.", "The resistivity times λ is 53.1 × 10⁻¹⁶ Ω m² in the ab plane and 131 along c, with a harmonic mean of 66.2.", "The mean plasma frequency is 2.10 eV for the majority spin and 0.00 eV for the minority spin, which add in squares. In these sums the two spins have 0.06 and 0.00 states per eV and atom. With one relaxation time, the current's spin polarisation is 100%, in favour of the majority spin.", "The remaining notes are on the crystal's structure and ground state.", "The Fe ions lie on a symmetry axis and, by a rough count from the net moment, may have their d level partly filled, and no run started from a Jahn–Teller distortion that alternates from ion to ion. So r²SCAN+U could have missed a gap that needs such a distortion, or an order of the orbitals or charges.", "The crystal comes out as a metal with its U, which suits insulators: a U favours moments, and an order of charges or orbitals that would open a gap can be missed."]}, "run_times": {"this_property": ["r²SCAN+U single point with band energies, 3 runs (10 atoms, 1,024 k-points, spin-polarised): from 24 s (bands at 160 k-points) to 36 s (bands at 65 k-points) on 16 vCPUs (Intel Xeon), summing to 86 s.", "BoltzTraP2, band interpolation and Boltzmann transport, 2 runs (10 atoms, 4 bands): 4 s (65 irreducible k-points) and 5 s (160 irreducible k-points) on 4 vCPUs (AMD EPYC).", "Together these used 24 vCPU-minutes."]}}